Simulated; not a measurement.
{"formula": "MgNiBi", "space_group": "P4/nmm", "property": "Bader charges", "method": {"name": "r²SCAN, with Bader's analysis of the density", "program": "our DFT code", "known_error": "In our tests on over 100 crystals, our DFT code's and VASP's mean charges of an element differed by 0.01 e in the median, and by about 0.3 e at most, in perchlorates, where our DFT code's match a calculation with all the electrons."}, "notes": ["A Bader charge is not an oxidation state: in a salt it's usually smaller, and in an alloy it also counts how the atoms share the space.", "Our own script averages the atoms' charges, and gives any maximum of the density on a bond between two like atoms of a non-metal or metalloid to those atoms.", "Electrons between the atoms, as in an electride, count as an atom's unless the density has a maximum there.", "The values leave out spin–orbit coupling."], "structure": {"origin_choice": 2, "cell": {"a": 4.34, "c": 6.262}, "sites": [["Mg", "2c", 0.25, 0.25, 0.2495], ["Ni", "2a", 0.75, 0.25, 0], ["Bi", "2c", 0.25, 0.25, 0.7353]], "relaxed_in": "r²SCAN", "starting_structure": "a calculated one from the Alexandria database"}, "values": {"mean_charges_e": {"Mg": 1.57, "Ni": -0.71, "Bi": -0.86}, "mean_basin_volumes_Å3": {"Mg": 6.5, "Ni": 17.2, "Bi": 35.3}}, "ground_state": {"method": "r²SCAN", "program": "our DFT code", "energy_above_hull_meV_per_atom": 49, "magnetic_order": "none"}, "notes_on_the_results": {"notes": ["The remaining notes are on the crystal's structure and ground state.", "The crystal lies 49 meV per atom above another structure of this formula, one from the Materials Project in space group F-43m."]}, "run_times": {"this_property": ["Our DFT code, r²SCAN single point with Bader charges (6 atoms, 720 k-points): 16 s on 4 vCPUs (Intel Xeon)."]}}